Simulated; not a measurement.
{"formula": "Zr2FeNiSb2", "space_group": "I-42d", "property": "electric field gradients and quadrupole couplings", "method": {"name": "r²SCAN", "program": "our DFT code", "known_error": "In our tests on 74 crystals, 83 quadrupole couplings of various elements lay typically 10% from the measured ones, and within 25% four times in five, though small ones can be far off."}, "notes": ["The gradients are for atoms at rest. Vzz is the tensor's principal value of largest size. A coupling is the size of eQVzz/h, for the isotope's tabulated quadrupole moment Q (Stone, IAEA, INDC(NDS)-0833, 2021).", "Spin–orbit coupling is left out, which can move the gradients at and beside Sb. In our tests it moved some heavy elements' by next to nothing, and Bi's in Bi₂Se₃ by over half.", "The gradient at Ni is less sure than the known error says. In our repeats of gradients over 0.3 × 10²¹ V/m² that passed our other checks, our DFT code's and VASP's sizes differed by over a quarter at 17 of 48 sites of Ni and 12 of 44 of Ir, against 4% of all others."], "caution": "Some of these results are doubtful; see the notes after them.", "structure": {"cell": {"a": 6.092, "c": 12.17}, "sites": [["Zr", "8d", 0.246, 0.25, 0.125], ["Fe", "4a", 0, 0, 0], ["Ni", "4b", 0, 0, 0.5], ["Sb", "8d", 0.7548, 0.25, 0.125]], "relaxed_in": "r²SCAN", "starting_structure": "a calculated one from the Open Quantum Materials Database"}, "values": {"sites": {"Zr": {"Vzz_1e21_V_per_m2": -2.49, "asymmetry": 0.92, "isotope": "91Zr", "quadrupole_coupling_size_MHz": 10.6, "highest_NQR_line_MHz": 2.84}, "Fe": {"Vzz_1e21_V_per_m2": 0.39, "asymmetry": 0.0}, "Ni": {"Vzz_1e21_V_per_m2": -0.43, "asymmetry": 0.0, "isotope": "61Ni", "quadrupole_coupling_size_MHz": 1.67, "highest_NQR_line_MHz": 0.834}, "Sb": {"Vzz_1e21_V_per_m2": -4.88, "asymmetry": 0.84, "Vzz_axis": "at 35° to its shortest bond (to Fe)", "isotope": "121Sb", "quadrupole_coupling_size_MHz": 64.0, "highest_NQR_line_MHz": 17.4}}}, "ground_state": {"method": "r²SCAN", "program": "our DFT code", "energy_above_hull_meV_per_atom": 0, "magnetic_order": "none"}, "notes_on_the_results": {"notes": ["By Löwdin's projections, Sb's p orbital along the axis of Vzz holds 1.26 electrons, and the two across it 1.26 each on average. These counts move charge from anions to cations, so they compare only between sites with like neighbours, and to about 0.03 electron. In our tests an imbalance of under 0.2 electron followed the gradient poorly.", "Where the asymmetry is near 1, Vzz's sign and axis say little.", "The remaining notes are on the crystal's structure and ground state.", "Without spin–orbit coupling, a narrow gap in r²SCAN of a compound of Sb, Te, Hg or Tl can be too wide as well as too narrow."]}, "run_times": {"this_property": ["Our DFT code, r²SCAN single point with electric field gradients (12 atoms, 200 k-points): 26 s on 4 vCPUs (AMD EPYC).", "Our DFT code, r²SCAN single point (12 atoms, 200 k-points): 35 s on 4 vCPUs (AMD EPYC).", "Together these used 4.1 vCPU-minutes."]}}